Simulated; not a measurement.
{"formula": "ZrFe4Sn", "space_group": "F-43m", "property": "magnetic ground state among collinear orders", "method": {"name": "r²SCAN", "program": "dft", "known_error": "On metals of V to Ni other than oxides and halides in our tests, it told rightly whether a magnet has a net moment or is an antiferromagnet in 82 of 96, made strong magnets' net moments 14% too large on average, and gave moments to 13 of 22 that have no magnetic order. Its competing phases and elements may have used any of our builds. Put on one zero, their energies agreed within 0.13 meV per atom in nine of ten, but about one magnetic run in fifty ended in another state."}, "notes": ["The moments are spins alone, and a site's is that within a sphere whose radius is about 0.4 of its atom's shortest bond.", "The values with spin–orbit coupling rest on a further run, with no atom moved and the spins started along c. All the others leave it out.", "Moments that are too large can reverse the polarisation's sign, as they do in iron.", "r²SCAN puts the magnetic metals Cr, Fe and Co too low in energy beside many of their compounds, so one that has been made can seem unstable, most of all where that element is among its competing phases.", "In our tests r²SCAN made most magnetic metals' net moments too large, a few by over half. A weak moment can be several times too large, and even a large one may not be real."], "caution": "Some of these results are doubtful; see the notes after them.", "structure": {"cell": {"a": 7.111}, "sites": [["Zr", "4a", 0, 0, 0], ["Fe", "16e", 0.6266, 0.6266, 0.6266], ["Sn", "4c", 0.25, 0.25, 0.25]], "relaxed_in": "r²SCAN", "starting_structure": "a calculated one from the Open Quantum Materials Database"}, "values": {"magnetic_order": "ferrimagnetic", "kind_of_order_is_decided_in_this_method": true, "net_moment_μB_per_formula_unit": 9.68, "magnetisation_T": 1.26, "site_moments_μB": {"Zr": -0.65, "Fe": 2.78}, "spin_polarisation_at_fermi_level_percent": -39, "with_spin_orbit": {"sizes_of_spin_moments_μB": {"Zr": 0.65, "Fe": 2.78}, "net_spin_moment_μB_per_formula_unit": 9.71}, "without_it_on_the_same_k_points": {"sizes_of_spin_moments_μB": {"Zr": 0.65, "Fe": 2.78}, "net_spin_moment_μB_per_formula_unit": 9.72}, "list_of_orders": [{"order": "parallel spins on Fe with Zr opposed", "energy_meV_per_magnetic_atom": 0}, {"order": "spins opposed in none of the Fe–Fe pairs at 2.48 Å and half at 2.55 Å", "energy_meV_per_magnetic_atom": 83}, {"order": "spins opposed in none of the Fe–Fe pairs at 2.48 Å and 2/3 at 2.55 Å", "energy_meV_per_magnetic_atom": 133}, {"order": "spins opposed in half of the Fe–Fe pairs at 2.48 Å and none at 2.55 Å", "energy_meV_per_magnetic_atom": 156}]}, "ground_state": {"method": "r²SCAN", "program": "dft", "energy_above_hull_meV_per_atom": 65}, "notes_on_the_results": {"notes": ["By their coarse meshes of k-points, the list's energies can be several meV off.", "The polarisation is averaged over about 0.1 eV, and is negative since it favours the minority spin.", "This is the lowest state found from nine collinear starts. The list's distances and energies, per Fe, are from rougher runs with fewer k-points, on the structure relaxed from parallel spins. With the two compared states relaxed and with the full k-points, the best other state whose large spins aren't parallel lies 71 meV per Fe higher. The list leaves out further states, from +242 up."]}}